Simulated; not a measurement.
{"formula": "HfV2O7", "space_group": "Pa-3", "property": "point defect", "of": {"defect": "Cl on O's site", "site": ["O", "24d", 0.0634, 0.7039, 0.4078]}, "method": {"name": "r²SCAN supercell at one k-point, searched from several starting structures in PBEsol, relaxed in VASP, given its energies by single points in our DFT code, corrected for its size, and set against HSE06's band edges", "program": "VASP 6.6.1 for the supercells' structures, with our DFT code for their energies, our DFT code for the band edges and the permittivity, and pydefect 0.10.1 for the correction", "known_error": "Twenty donors' levels were 0.15 eV from measured ones on average, but the seven deeper than 0.1 eV were 0.4 off and the worst 1.4; formation energies were 0.5 eV off for Schottky and Frenkel pairs, nearly all in halides, and a like calculation of neutral oxygen vacancies was 0.8 eV off. All those tests but the oxygen vacancies' had VASP's energies for the supercells, and not our DFT code's. The cells weren't relaxed again in our DFT code, which would usually change the energies only slightly. A capture's relaxation and emission peak are more sensitive to that."}, "notes": ["The remaining notes are on the crystal's structure and ground state.", "In our tests on thirteen oxides of pentavalent V, the gap in r²SCAN was from 13% narrower than the measured one to 30% wider, and more often wider."], "caution": "Some of these results are doubtful; see the notes after them.", "values": {"host_band_gap_eV": 4.14, "stable_charges": [1, 0], "further_charges_may_be_stable": true, "transition_levels": [{"charges": "+1/0", "above_valence_band_eV": 3.31, "below_conduction_band_eV": 0.83}], "formation_energy_with_fermi_level_at_valence_band_top_eV": {"+1": -1.96, "0": 1.35, "-1": 6.44}, "formation_energy_with_fermi_level_in_mid_gap_eV": 0.11, "growth_for_these_energies": {"favours_the_defect": "most", "chemical_potentials_from_elements_at_0_K_eV": {"Cl": -1.2, "O": -1.99}, "in_equilibrium_with": ["Cl₂ gas at 1000 K and 1 bar", "solid HfO₂ from the Materials Project", "solid V₉O₁₇"]}, "unpaired_electrons": {"+1": 0, "0": 1}, "capture_of_a_carrier": {"charge_before": 0, "captures": "hole", "zero_phonon_line_eV": 3.31, "relaxation_energy_eV": null, "mean_phonon_energy_meV": null, "huang_rhys_factor": null, "classical_barrier_to_nonradiative_capture_eV": null, "emission_peak_if_radiative_eV": null, "emission_width_at_300_K_eV": null}}, "structure": {"cell": {"a": 8.874}, "sites": [["Hf", "4a", 0, 0, 0], ["V", "8c", 0.3854, 0.3854, 0.3854], ["O", "4b", 0.5, 0.5, 0.5], ["O", "24d", 0.0634, 0.7039, 0.4078]], "relaxed_in": "r²SCAN", "starting_structure": "a calculated one from the Materials Project"}, "ground_state": {"method": "r²SCAN", "program": "our DFT code", "energy_above_hull_meV_per_atom": 0, "magnetic_order": "none"}, "notes_on_the_results": {"notes": ["Charges from +1 to −1 were calculated, in a supercell of 80 atoms whose images lie 12.6 Å apart. There, at one mean-value k-point, away from Γ, VASP relaxed eleven defect structures with PBEsol, and then, with r²SCAN, the best at each charge that the defect held. A relaxation stops, often at its first step in the second functional, once it is predicted to gain under 4 meV more in the first or 8 meV in the second, and that gain is counted. One that runs out of steps may have up to 50 meV left. The size correction (after Kumagai and Oba) uses a static permittivity of 14.4. Of two sites it is on the one that is lowest at a charge of +1, by 0.65 eV in PBEsol. Its other charges were started only there, and on another site its levels may differ.", "Aligned by the mean electrostatic potential, HSE06's valence-band top lies 0.68 eV below r²SCAN's, and its conduction-band bottom 0.47 eV above r²SCAN's, whose gap is 3.00 eV with the supercell's settings. These values leave out spin–orbit coupling, which hardly changes the ground state's gap. Unless it is said below, a deep level stays put while those edges move, so its depth changes by that edge's shift.", "The formation energies and levels are from single points in our DFT code with r²SCAN, at the same k-point, on the structures that VASP relaxed: the perfect cell's and the defect's at charges of +1, 0 and −1. The elements' energies are our DFT code's too, as the chemical potentials are. The structures, the spins, the orbitals that decide which states count and the relaxation that follows a capture are VASP's. So are r²SCAN's own gap and band edges above, and the energy by which the perfect crystal traps a carrier, which therefore compares only roughly with the energies here.", "At a charge of +1, it has 1 V at 2.18 Å and 1 Hf at 2.71 Å, where O had 1 V at 1.68 Å and 1 Hf at 2.06 Å, and lies 0.9 Å off the site. At a charge of 0, with one unpaired electron and 71% of the atoms' spin on one V, it has 1 V at 2.25 Å and 1 Hf at 2.62 Å, where O had 1 V at 1.68 Å and 1 Hf at 2.06 Å, and lies 0.8 Å off the site.", "At a charge of 0 the defect can capture a hole from the valence-band top, which frees 3.31 eV. The energy that the atoms then give to phonons is too sensitive to the small forces that were left on the initial structure, so it isn't given, and nor is what follows from it. Any error in HSE06's gap passes into these energies. The hole is taken from its band's edge, though by this method it first traps itself in this crystal, by 0.54 eV, which would lower the zero-phonon line by as much.", "At a charge of −1 the extra electrons spread widely from each of the search's usual starting structures that settled in PBEsol, whose conduction band lies too low. So four distorted starting structures were relaxed again at a k-point where that band lies 0.12 eV higher. None gave a settled structure with those electrons localised in the gap. A DX centre isn't ruled out.", "Cl₂ and O₂ are taken as no richer than at 1000 K and 1 bar, and all else is at 0 K. With the Fermi level less than 1.96 eV above the valence-band top its energy is below zero, so it would form until it had pushed the Fermi level back. The supercell's shape and volume were held, and the strain around this Cl reaches its images, so the formation energies may be too high or too low.", "At a charge of −1, where it isn't stable, the last carriers may be the band's own, which only so small a cell holds near the defect. Only the nearest neighbours are listed, so longer bonds may be left out. In such a compound of V, HSE06's gap may be too wide as well as too narrow, and the levels' depths err with it. The edges' error also passes into the formation energies of charged states, and of those with a shallow or localised carrier."]}, "run_times": {"this_property": ["Our DFT code, HSE06 single point with band energies (40 atoms, 3×3×3 k-mesh, bands at 1 k-point): 2.8 min on 32 vCPUs (AMD EPYC).", "Our DFT code, r²SCAN single point with band energies (40 atoms, 32 k-points, bands at 4 k-points): 17 s on 4 vCPUs (AMD EPYC 9R45).", "Our DFT code, r²SCAN DFPT Γ-point phonons, permittivity and Born charges with their ground state (40 atoms, 3×3×3 k-mesh, further k-points of its own for the field's response): 12 min on 4 vCPUs (Intel Xeon Platinum 8259CL).", "pydefect, finite-size charge corrections, 13 runs: 2 to 3 s each on 4 vCPUs (AMD EPYC), summing to 27 s.", "Our DFT code, r²SCAN single point, 4 runs (80 atoms, 1 k-point): from 47 s (charged cell) to 98 s (spin-polarised) on 4 vCPUs (Intel Xeon), summing to 4.2 min.", "Its runs, timed or not, include those on the perfect crystal, and any on an element, but not those behind its hull of competing phases."]}}